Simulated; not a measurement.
{"formula": "YbY2RhPd2Pb3", "space_group": "Amm2", "property": "Bader charges", "method": {"name": "r²SCAN, with Bader's analysis of the density", "program": "our DFT code", "known_error": "In our tests on over 100 crystals, our DFT code's and VASP's mean charges of an element differed by 0.01 e in the median, and by about 0.3 e at most, in perchlorates, where our DFT code's match a calculation with all the electrons."}, "notes": ["A Bader charge is not an oxidation state: in a salt it's usually smaller, and in an alloy it also counts how the atoms share the space.", "Our own script averages the atoms' charges, and gives any maximum of the density on a bond between two like atoms of a non-metal or metalloid to those atoms.", "Electrons between the atoms, as in an electride, count as an atom's unless the density has a maximum there.", "The values leave out spin–orbit coupling.", "The remaining notes are on the crystal's structure and ground state.", "r²SCAN binds trivalent Yb too weakly, by about 0.6 eV for each Yb atom beyond its usual error, and divalent YbCl₂ by 0.4, in our tests against measurement. It also puts Yb's filled 4f levels too high, which narrows the gap of a compound of divalent Yb or closes it."], "caution": "The crystal's structure or ground state is in some doubt; see the notes after the results.", "values": {"mean_charges_e": {"Yb": 1.41, "Y": 1.69, "Rh": -0.9, "Pd": -1.31, "Pb": -0.43}, "mean_basin_volumes_Å3": {"Yb": 16.4, "Y": 15.9, "Rh": 20.8, "Pd": 25.8, "Pb": 26.7}}, "structure": {"cell": {"a": 3.788, "b": 13.551, "c": 7.817}, "sites": [["Yb", "2a", 0, 0, 0], ["Y", "4d", 0, 0.1989, 0.4028], ["Rh", "2a", 0, 0, 0.5978], ["Pd", "4e", 0.5, 0.1692, 0.1041], ["Pb", "2b", 0.5, 0, 0.3332], ["Pb", "4e", 0.5, 0.1315, 0.7364]], "relaxed_in": "r²SCAN", "starting_structure": "a calculated one from the Open Quantum Materials Database"}, "ground_state": {"method": "r²SCAN", "program": "our DFT code", "energy_above_hull_meV_per_atom": 3, "magnetic_order": "antiferromagnetic", "kind_of_order_is_decided_in_this_method": false}, "notes_on_the_results": {"notes": ["The remaining notes are on the crystal's structure and ground state.", "The magnetic order is undecided, since the lowest states are too close to rank with confidence. DFT often gives a metal weak moments that the real one lacks, so this one's may not be real.", "Spin–orbit coupling takes the ground state's density of states at the Fermi level from 0.85 to 1.13 per eV per atom. So large a change may come from a sharp peak, and is then unreliable.", "Spin–orbit coupling takes the ground state's largest spin moment from 0.29 to 0.18 μB."]}, "run_times": {"this_property": ["Our DFT code, r²SCAN single point with Bader charges, with its SCF unconverged (18 atoms, 320 k-points, spin-polarised): 27 min on 16 vCPUs (Intel Xeon).", "Our DFT code, r²SCAN single point with Bader charges (18 atoms, 320 k-points, spin-polarised): 26 min on 32 vCPUs (Intel Xeon).", "Together these used 21 vCPU-hours."]}}